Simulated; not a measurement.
{"step": "RuCl2(CO)3* + Al* → RuCl(CO)3* + AlCl*", "face": "RuAl(100)", "about": "Part of a network of reactions for the thermal atomic layer deposition of RuAl on itself. The slab was cut from the crystal at rev-vdW-DF2's lattice (a = 2.993 Å), and is 8.8 Å thick, with its lowest 57% of atoms held and Al outermost. In rev-vdW-DF2 it had the lowest surface energy of 8 endings of 5 low-index faces that aren't polar, each in its smallest cell, at chemical potentials midway between those of the film's equilibria with its two neighbouring solids. In rev-vdW-DF2's tests of this slab with Cl, CO and an adatom, a finer k-mesh than the energies' moved an energy of adsorption by up to 0.02 eV (0.9%), a wider cell (where the site was the same) by 0.02 eV (0.9%), and more held layers by 0.02 eV (1.2%), where the percentages are of those energies' mean size.", "method": "Plane-wave PAW DFT in our DFT code. rev-vdW-DF2 made the structures and vibrations, from starts that learned potentials proposed, and r²SCAN+rVV10, optB88-vdW and RPBE are single points on those structures. optB88-vdW is close kin to rev-vdW-DF2, so their agreement shows little, and RPBE has no dispersion, so it binds large fragments too weakly. A star marks what is adsorbed. Each fragment is alone in its cell on a clean face, where a film that grows is crowded and rough. Energies are electronic, with no zero-point energy unless they say so. The slab is Al72Ru54, with its lowest 72 atoms held, in a cell of 1.61 nm² by 27.5 Å, with a dipole correction. Its k-mesh is 2×2 shifted for structures and 3×3 for energies, which are extrapolated from a Gaussian smearing of 0.2 eV. Each energy had a search for lower electronic states. rev-vdW-DF2's also tested for a magnet, and the other methods have spin only where it found one. Wavenumbers are with the slab held still, so by the reduced mass the stretch of a bond to one of its atoms is too low, by up to about half where that atom is much the lighter. Reactants and products are each at their lowest found, and apart, from runs that aren't among those timed here. For a metal complex that any cycle doses, a whole silane, H2, O2, O3 and N2O, that is only among the forms in which it lands from the gas. Atoms count as bonded within 1.22 times the sum of their covalent radii plus 0.1 Å, and hollows of different stacking aren't told apart.", "search": "The learned potential PET-MAD began 18 scans and 40 guesses with the bonds half made, and refined the lowest, which it also tried at 24 other places. Another learned potential climbed from 32 copies of the lowest tops. DFT tried 3 of the lowest paths, and a lower one may exist. Moves between sites and conformers are taken to be faster than the step. One calculator jumped between all these structures, which is the likely cause of any warning on its trajectory's energy.", "known_errors": ["Against 15 barriers of small molecules on Ru, Rh, Ir and NiAl, derived from measurements (three are those of functionals that match molecular beams, one of them RPBE), the mean absolute error was 0.41 eV (46% of the mean size) in rev-vdW-DF2, 0.50 (55%) in r²SCAN+rVV10, 0.35 (39%) in optB88-vdW and 0.16 (18%) in RPBE. On average rev-vdW-DF2 put the 7 from the gas 0.56 eV (77%) too low, the 5 splittings on the surface 0.29 eV (31%) too low and the 3 recombinations 0.28 eV (22%) too high. In rev-vdW-DF2, 29 differences between them of over 0.2 eV (0.87 on average) were 58% off, and 86% had the right sign. So rev-vdW-DF2 missed our pass mark (0.2 eV and 25%, with differences under 50% off and 85% right in sign). RPBE met it. Trends between faces are barely tested. No measured case had a halogen, a precursor or a large ligand, or was on Mo or a silicide.", "In all 26 whole reactions that were checked against tabulated enthalpies (of metal halides, carbonyls and RuO₄), all four methods put the way from the gaseous precursor to the film too far uphill, by a mean 1.6 to 1.9 eV a molecule (47% to 57% of the mean size). Their spread doesn't show this error, and how it's shared among the steps is unknown.", "A random 162 steps were searched again on PET-MAD alone, about three times as hard and from another seed. In rev-vdW-DF2 its top was over 0.1 eV lower (about 14% of a typical barrier) in 24, and that much higher in 11. Only 10 of the lower ones were converged saddles that lead to the products, and those were at most 0.5 eV lower.", "As a test of the program alone, VASP made r²SCAN+rVV10 single points on the same structures for 1099 steps of smaller fragments without spin. Its barriers differed from our DFT code's by a mean 0.004 eV (0.6% of their mean size), and by at most 0.03."], "outcome": "The top is a saddle that was converged on DFT's forces, with a negative curvature along its mode. DFT relaxations from its two sides gave the structures before and after it. Those could stop at 0.05 eV/Å, so either may be a shelf and no true minimum.", "top_above_the_reactants_eV": {"rev-vdW-DF2": -0.1, "r²SCAN+rVV10": -0.05, "optB88-vdW": -0.11, "RPBE": 0.26, "range": "0.37 eV, 285% of their mean size (0.06 eV without RPBE)"}, "reaction_energy_eV": {"rev-vdW-DF2": -0.67, "r²SCAN+rVV10": -0.63, "optB88-vdW": -0.55, "RPBE": -0.3, "range": "0.37 eV, 69% of their mean size (0.12 eV without RPBE)", "signs": "agree"}, "rates": {"about": "By transition-state theory, at kT/h over the highest in free energy of the top and the two sides, with no tunnelling, diffusion or count of equivalent paths. Where two fragments meet, a constant is per site, and is to be multiplied by both coverages. The adsorbate's atoms vibrate harmonically on a rigid slab, with imaginary modes and those under 50 cm⁻¹ raised to that, which understates the entropy of what is loosely bound.", "°C": [200, 300, 400], "forward": {"rev-vdW-DF2_zero_point_change_to_the_top_eV": -0.05, "rev-vdW-DF2_prefactor_over_the_top_at_300_°C_per_s": "1.7e+12", "log10_rate_constant_per_s": {"rev-vdW-DF2": [13.0, 13.1, 13.1], "r²SCAN+rVV10": [13.0, 13.1, 13.0], "optB88-vdW": [13.0, 13.1, 13.1], "RPBE": [10.0, 10.4, 10.7], "range": [3.0, 2.7, 2.4], "range_without_RPBE": [0.0, 0.0, 0.1]}}, "backward": {"rev-vdW-DF2_zero_point_change_to_the_top_eV": -0.01, "rev-vdW-DF2_prefactor_over_the_top_at_300_°C_per_s": "6.3e+12", "log10_rate_constant_per_s": {"rev-vdW-DF2": [6.1, 7.5, 8.5], "r²SCAN+rVV10": [6.5, 7.8, 8.6], "optB88-vdW": [7.3, 8.5, 9.3], "RPBE": [7.0, 8.0, 8.8], "range": [1.2, 1.0, 0.8], "range_without_RPBE": [1.2, 1.0, 0.8]}}}, "in_rev-vdW-DF2": {"apart": {"RuCl2(CO)3*": "Ru to 1 Al; O to 1 Al; Cl to 1 Al (×2)", "Al*": "Al to 4 Al", "AlCl*": "Al to 2 Al; Cl to 1 Al", "RuCl(CO)3*": "Ru to 3 Al and 1 Ru; C to 4 Al and 1 Ru; O to 2 Al; Cl to 1 Al"}, "along_the_path": {"before": {"eV_against_the_top_on_the_structures_mesh": 0.0, "parting_Ru1–Cl8_Å": 2.64, "forming_Cl8–Al10_Å": 4.25, "bonded": "Ru to 2 Al; C to 1 Al; O to 1 Al; Cl to 1 Al (×2); Al to 4 Al"}, "top": {"eV_against_the_top_on_the_structures_mesh": 0.0, "parting_Ru1–Cl8_Å": 2.67, "forming_Cl8–Al10_Å": 4.03, "bonded": "Ru to 2 Al; C to 1 Al; O to 1 Al; Cl to 1 Al (×2); Al to 4 Al"}, "after": {"eV_against_the_top_on_the_structures_mesh": -0.52, "parting_Ru1–Cl8_Å": 3.23, "forming_Cl8–Al10_Å": 2.38, "bonded": "Ru to 2 Al; C to 1 Al (×2); O to 1 Al (×2); Cl to 1 Al (×2); Al to 2 Al"}}, "at_the_top": {"bonds_to_the_slab_Å": {"Ru1–Al(s)": [2.84, 2.92], "C6–Al(s)": [2.21], "O7–Al(s)": [1.92], "Cl8–Al(s)": [2.3], "Cl9–Al(s)": [2.27], "Al10–Al(s)": [2.69, 2.83, 3.0, 3.1]}, "own_bonds_Å": {"Ru1–C2": 1.93, "C2–O3": 1.15, "Ru1–C4": 1.83, "C4–O5": 1.17, "Ru1–C6": 1.92, "C6–O7": 1.36, "Ru1–Cl8": 2.67, "Ru1–Cl9": 2.78, "C6–Al10": 2.05, "O7–Al10": 2.28}, "bader_charge_e": -2.74, "bader_charges_e": {"Ru1": 0.53, "C2": 0.95, "O3": -1.09, "C4": 0.8, "O5": -1.16, "C6": -0.48, "O7": -1.32, "Cl8": -0.78, "Cl9": -0.79, "Al10": 0.59}, "work_function_eV": {"clean": 3.39, "with_it": 4.44}, "largest_move_of_a_slab_atom_Å": 0.19, "wavenumbers_cm-1": "45i 39 45 59 66 81 89 96 115 117 125 135 160 161 224 239 254 298 337 366 393 413 432 475 526 554 681 1037 1883 1997", "structure_Å": "Ru1 0.00 0.00 2.56; C2 -0.13 0.13 4.49; O3 -0.04 0.06 5.63; C4 0.06 -1.83 2.64; O5 0.21 -2.98 2.81; C6 1.85 0.04 2.07; O7 2.80 -0.94 1.98; Cl8 -0.22 2.66 2.39; Cl9 -2.74 0.44 2.43; Al10 3.53 1.22 2.02; Al(s) 1.29 0.79 0.07; Al(s) -0.70 -1.20 0.08; Al(s) 3.37 -1.26 0.17; Al(s) -0.73 2.95 0.17; Al(s) -2.89 0.82 0.19; Al(s) 3.47 3.02 0.01; Al(s) 5.56 0.88 0.08"}}, "notes": ["Whatever has over nine atoms other than H is in a wider cell than the rest. Each energy is taken against its own cell's clean slab.", "In rev-vdW-DF2, r²SCAN+rVV10, optB88-vdW the top lies below the reactants or the products, so the barrier is only the rise to the higher of those."], "notes_on_the_results": {"doubts": ["The minimum just before the top, with the reactants side by side, lies 0.11 eV below them apart, so the barrier from there is that much higher."]}, "run_times": ["a search for a fragment's poses with the learned potential PET-MAD (135 atoms): 1,425 s on 16 vCPUs (AMD EPYC).", "a search for a step's saddles with the learned potential PET-MAD (136 atoms): 1,816 s on 16 vCPUs (AMD EPYC).", "rev-vdW-DF2 search for a saddle and its ends in our DFT code, with the learned potential PET-MAD choosing the steps, 2 runs (136 atoms): 1,109 to 1,474 s each on 16 vCPUs (AMD EPYC).", "rev-vdW-DF2 relaxation of a slab in our DFT code (126 atoms): 84 s on 16 vCPUs (AMD EPYC).", "rev-vdW-DF2 single point on a slab in our DFT code, with a search for lower electronic states, 3 runs (126 to 136 atoms): 52 to 581 s each on 16 vCPUs (AMD EPYC).", "r²SCAN+rVV10 single point on a slab in our DFT code, with a search for lower electronic states, 2 runs (126 to 136 atoms): 244 to 325 s each on 16 vCPUs (AMD EPYC).", "optB88-vdW single point on a slab in our DFT code, with a search for lower electronic states, 2 runs (126 to 136 atoms): 76 to 91 s each on 16 vCPUs (AMD EPYC).", "RPBE single point on a slab in our DFT code, with a search for lower electronic states, 2 runs (126 to 136 atoms): 63 to 190 s each on 16 vCPUs (AMD EPYC, Intel Xeon).", "searches for saddles and their ends with a learned potential, and not DFT (136 atoms): 14 s on one shared H100.", "rev-vdW-DF2 force constants of an adsorbate by finite differences in our DFT code, 2 runs (136 atoms): 768 to 1,446 s each on 16 vCPUs (AMD EPYC)."]}